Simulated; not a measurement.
{"compound": "Fe2Pb2(acac)2(hfac)6", "formula": "C40H20F36Fe2O16Pb2", "g_per_mol": 1966.6, "ligands_with_charges_guessed_from_their_bond_lengths": {"acac": "CC(=O)C=C(C)[O-], bound by 2 O to 3 metal atoms", "hfac": "FC(F)(F)C(=O)C=C([O-])C(F)(F)F, bound by 2 O"}, "crystal": "The start is a measured structure (at 100 K, Lieberman et al., 2014, doi:10.1021/ic5004885; COD 4338183). As it's used here, it's in P2_1/c and is made of molecules, with 2 C40H20F36Fe2O16Pb2 in a primitive cell.", "method": "Plane-wave PAW DFT in VASP 6.6.1, at 520 eV, without spin–orbit coupling. rev-vdW-DF2 relaxed the crystal, with its cell and in its starting symmetry unless a mode at Γ proved clearly unstable, and the free molecule. r²SCAN-D4, r²SCAN+rVV10 and, in all but the dearest crystals, PBE0-D4 are single points on those structures. The compound is taken to stay this crystal and to evaporate whole: melting, other crystal forms, the loss of a ligand and decomposition weren't calculated, so a value doesn't show that it can be sublimed. Each molecule is in a cube that keeps it over 9 Å from its images, with a dipole correction. The crystal's k-mesh is 2×2×1 for its energies, in a primitive cell of 11.6×13.9×19.0 Å, and repeats over at least 10.5 Å for its relaxation. This crystal has no PBE0-D4, as it would probably have taken over 10 hours on the one machine of 32 CPUs that a run has. No larger or smaller molecule was tried in the vapour. Its vibrations weren't calculated, so it has no vapour pressure, and the crystal's stability is untested.", "known_errors": ["In a check against measurements, rev-vdW-DF2 met our marks for enthalpies and temperatures, but missed our mark for changes between like compounds. They're mostly halides, carbonyls, cyclopentadienyls and β-diketonates, with no amide or alkoxide. Some vibrations, single points and gases' shapes were redone after its first scores.", "On 69 measured crystals the enthalpy's mean error was 13% in rev-vdW-DF2, 13% in r²SCAN-D4, 19% in r²SCAN+rVV10 and 11% in PBE0-D4, with biases of +8%, +3%, +17% and +3%. Part of that is the measurements', as two of one compound differ by 13% on average, in the 39 that have several. In rev-vdW-DF2 the change between 92 like pairs was off by 14 kJ/mol (81% of its mean size), with the right sign in 40 of the 53 changes of 10 kJ/mol or more.", "On 29, the kelvins at which a measured pressure is reached were off by 8%, 12%, 8% and 12%, in that order of methods, and the pressures by a mean 1.0, 1.6, 1.0 and 1.7 powers of ten. For the 16 metal-organics, hypothetical packings included, log10 of the calculated pressure over the measured one averaged +1.2, +1.9, +0.1 and +2.4, and 9 M(acac)3's entropies of sublimation were 12 to 20% too high, which r²SCAN+rVV10's high enthalpies offset.", "Hypothetical packings were off by 24% in 25 enthalpies and 15% in 6 temperatures, in rev-vdW-DF2. The worst temperature, ZrBr4's, was off by -44%.", "A second DFT program, our DFT code, repeated 44 early crystals' static energies on the same structures. It differed by a mean 1.5% in r²SCAN+rVV10, but was always lower in rev-vdW-DF2: by 4 to 7% for compounds with carbon, and by up to 18% for halides.", "In small crystals, 680 eV (six tested) or finer grids (five) moved the static energies by 0.6% at most. Another 3 Å on the least vacuum and the mesh's least repeat (eleven) moved them by up to 0.3%, or 2% in SbI3. A larger cell for the vibrations moved six crystals' entropies by up to 1.6%, and their lowest optical modes by up to 7%, but in 39 whose first cell had forces of over 0.04 eV/Å it moved the entropy by up to 6%, and in 17 of those a low mode by 10 to 58%. ", "For a random 30 early molecules of over 35 atoms, a longer search of the gas's shapes, from another seed, gained at most 0.6 kJ/mol (0.3% of the static energy). "], "spin": {"net_unpaired_electrons": "8", "about": "The lowest that a first search found in r²SCAN, for the molecule in its starting shape. It's held in both phases, with the crystal's molecules parallel. The others may differ in a metal's own spin, and so needn't be a ladder of couplings. A second search started with some metals' moments reversed or lowered, and the others are the lowest from both.", "others_in_kJ_per_mol_above_it": {"0 (opposed spins)": 0, "4": 110, "6": 119, "2 (partly opposed)": 119, "10": 137, "0": 216}}, "sublimation": [{"change": "Fe2Pb2(acac)2(hfac)6, crystal → Fe2Pb2(acac)2(hfac)6, gas", "static_energy_kJ_per_mol": {"rev-vdW-DF2": 196.7, "r²SCAN-D4": 195.7, "r²SCAN+rVV10": 243.9, "range": "48.2 kJ/mol, 23% of their mean size"}, "enthalpy_at_298_K_kJ_per_mol_guessed_as_2RT_less": {"rev-vdW-DF2": 191.7, "r²SCAN-D4": 190.7, "r²SCAN+rVV10": 238.9, "range": "48.2 kJ/mol, 23% of their mean size"}}], "parts_of_the_first_static_energy_kJ_per_mol": {"parting_the_rigid_molecules_in_rev-vdW-DF2": 206.1, "their_relaxing_in_the_gas_in_rev-vdW-DF2": -9.4, "the_D4_term_of_r²SCAN-D4": 131.5}, "in_rev-vdW-DF2": {"mean_bonds_Å": {"measured": {"Pb–O": 2.414, "Fe–O": 2.1}, "relaxed_crystal": {"Pb–O": 2.453, "Fe–O": 2.072}, "gas": {"Pb–O": 2.456, "Fe–O": 2.071}}, "crystal": {"density_g_per_cm3": 2.22, "short_contacts_between_molecules_Å": {"F···C": 3.04, "F···H": 2.5, "F···F": 2.81, "Pb···F": 3.84}, "space_group": "P2_1/c", "hall_symbol": "-P 2ybc", "cell_Å_and_degrees": [11.594, 18.951, 15.594, 90.0, 120.814, 90.0], "fractional_sites": "Pb 0.6343 0.9946 0.4538; Fe 0.7077 0.0803 0.6906; F 0.9769 0.1876 0.4921; F 0.8272 0.2549 0.3712; F 0.8170 0.2383 0.5065; F 0.4105 0.0525 0.0850; F 0.6000 0.0051 0.1128; F 0.5663 0.1193 0.0868; F 0.0958 0.2508 0.7226; F 0.9234 0.2931 0.7284; F 0.0876 0.2401 0.8597; F 0.0599 0.9370 0.7220; F 0.9414 0.9580 0.5609; F 0.1335 0.0127 0.6542; F 0.2873 0.1306 0.6514; F 0.3921 0.2315 0.7077; F 0.3617 0.1615 0.8070; F 0.8889 0.0107 0.0274; F 0.8000 0.0996 0.0639; F 0.9604 0.1187 0.0308; O 0.7599 0.0990 0.4614; O 0.5807 0.0203 0.2840; O 0.8226 0.1647 0.7115; O 0.8301 0.0269 0.6549; O 0.5393 0.1142 0.6874; O 0.7897 0.0690 0.8367; O 0.5740 0.0941 0.5295; O 0.3948 0.0221 0.3550; C 0.4092 0.1466 0.3767; C 0.6852 0.1317 0.2916; C 0.0052 0.1127 0.7040; C 0.6191 0.1164 0.8631; C 0.5101 0.1498 0.4780; C 0.3517 0.0853 0.3200; C 0.7556 0.1399 0.3956; C 0.6073 0.0716 0.2451; C 0.9381 0.1676 0.7211; C 0.9460 0.0470 0.6714; C 0.5257 0.1274 0.7628; C 0.7463 0.0881 0.8934; C 0.5433 0.2197 0.5299; C 0.2344 0.0916 0.2162; C 0.8448 0.2060 0.4406; C 0.5459 0.0628 0.1313; C 0.0110 0.2387 0.7577; C 0.0218 0.9890 0.6525; C 0.3914 0.1623 0.7331; C 0.8488 0.0793 0.0049; H 0.3644 0.1965 0.3403; H 0.6963 0.1716 0.2462; H 0.1039 0.1224 0.7141; H 0.5937 0.1297 0.9193; H 0.6520 0.2296 0.5675; H 0.4877 0.2627 0.4778; H 0.5173 0.2186 0.5888; H 0.2571 0.0651 0.1637; H 0.2075 0.1468 0.1939; H 0.1472 0.0640 0.2106"}, "gas": {"Fe2Pb2(acac)2(hfac)6": {"search": "The learned potential OrbMol-v2 relaxed 24 shaken starts, with any groups turned, and no other isomer tried. DFT relaxed the shape that it has in the crystal's start, and the potential's lowest. They ended within 0.3 kJ/mol.", "ligand_atoms_at_bonding_distance": "Pb has 4 O (×2); Fe has 6 O (×2)", "dipole_D_in_r²SCAN": 0.0, "structure_Å": "Pb -1.772 0.874 0.453; Pb 1.772 -0.874 -0.453; Fe 1.503 2.304 1.430; Fe -1.503 -2.304 -1.430; F -3.230 3.632 4.535; F -3.799 1.957 5.838; F -1.688 2.270 5.315; F -4.908 -2.664 2.253; F -6.357 -1.160 1.561; F -6.034 -1.469 3.712; F 3.230 -3.632 -4.535; F 3.799 -1.957 -5.838; F 1.688 -2.270 -5.315; F 4.908 2.664 -2.253; F 6.357 1.160 -1.561; F 6.034 1.469 -3.712; F 0.197 5.508 5.527; F 1.088 3.544 5.953; F 2.302 5.124 5.026; F -1.577 5.580 -0.024; F -2.841 3.867 0.517; F -2.734 5.616 1.845; F 4.523 -1.288 1.083; F 4.846 -0.570 3.133; F 6.320 -0.119 1.566; F 6.337 4.505 0.688; F 4.720 5.640 1.654; F 4.640 5.235 -0.504; F -0.197 -5.508 -5.527; F -1.088 -3.544 -5.953; F -2.302 -5.124 -5.026; F 2.841 -3.867 -0.517; F 2.734 -5.616 -1.845; F 1.577 -5.580 0.024; F -4.523 1.288 -1.083; F -4.846 0.570 -3.133; F -6.320 0.119 -1.566; F -4.640 -5.235 0.504; F -6.337 -4.505 -0.688; F -4.720 -5.640 -1.654; O -2.257 1.761 2.666; O -3.656 -0.385 1.334; O 2.257 -1.761 -2.666; O 3.656 0.385 -1.334; O 1.426 3.118 3.237; O -0.240 3.254 1.019; O 2.928 0.865 1.538; O 2.939 3.573 0.915; O -1.426 -3.118 -3.237; O 0.240 -3.254 -1.019; O -2.928 -0.865 -1.538; O -2.939 -3.573 -0.915; O 0.239 0.556 1.868; O -1.109 -1.511 0.586; O 1.109 1.511 -0.586; O -0.239 -0.556 -1.868; C -0.409 -1.505 2.855; C 0.409 1.505 -2.855; C -4.081 0.463 3.545; C 4.081 -0.463 -3.545; C -0.421 4.617 2.989; C 4.887 2.228 1.260; C 0.421 -4.617 -2.989; C -4.887 -2.228 -1.260; C 0.234 -0.256 2.886; C -0.982 -2.120 1.729; C 0.982 2.120 -1.729; C -0.234 0.256 -2.886; C -3.094 1.455 3.566; C -4.282 -0.367 2.435; C 3.094 -1.455 -3.566; C 4.282 0.367 -2.435; C 0.673 4.052 3.664; C -0.802 4.173 1.730; C 4.205 1.043 1.508; C 4.201 3.420 0.973; C -0.673 -4.052 -3.664; C 0.802 -4.173 -1.730; C -4.205 -1.043 -1.508; C -4.201 -3.420 -0.973; C 0.972 0.158 4.121; C -1.442 -3.542 1.825; C 1.442 3.542 -1.825; C -0.972 -0.158 -4.121; C -2.964 2.330 4.833; C -5.411 -1.420 2.506; C 2.964 -2.330 -4.833; C 5.411 1.420 -2.506; C 1.060 4.569 5.055; C -1.999 4.823 1.032; C 4.996 -0.229 1.819; C 4.992 4.706 0.701; C -1.060 -4.569 -5.055; C 1.999 -4.823 -1.032; C -4.996 0.229 -1.819; C -4.992 -4.706 -0.701; H -0.364 -2.100 3.767; H 0.364 2.100 -3.767; H -4.715 0.335 4.417; H 4.715 -0.335 -4.417; H -0.995 5.403 3.473; H 5.973 2.227 1.263; H 0.995 -5.403 -3.473; H -5.973 -2.227 -1.263; H 0.541 1.092 4.512; H 0.933 -0.617 4.897; H 2.022 0.376 3.872; H -2.518 -3.597 1.602; H -1.251 -3.964 2.819; H -0.931 -4.150 1.063; H 2.518 3.597 -1.602; H 1.251 3.964 -2.819; H 0.931 4.150 -1.063; H -0.541 -1.092 -4.512; H -2.022 -0.376 -3.872; H -0.933 0.617 -4.897"}}}, "run_times": ["r²SCAN single point on a molecule, to choose its spin, in VASP, 9 runs (116 atoms): 663 to 4,455 s each on 32 vCPUs (AMD EPYC, Intel Xeon).", "rev-vdW-DF2 relaxation of a crystal and its cell in VASP (232 atoms): 6,733 s on 32 vCPUs (AMD EPYC).", "single points on a crystal, up to r²SCAN+rVV10, in VASP (232 atoms): 8,671 s on 32 vCPUs (AMD EPYC).", "rev-vdW-DF2 single point on a molecule in its crystal's shape, in VASP (116 atoms): 3,712 s on 32 vCPUs (Intel Xeon).", "a search of a molecule's shapes, with the learned potential OrbMol-v2 (116 atoms): 373 s on 8 vCPUs (AMD EPYC).", "rev-vdW-DF2 relaxation of a molecule in VASP, 2 runs (116 atoms): 21,724 to 39,029 s each on 32 vCPUs (AMD EPYC, Intel Xeon).", "single points on a molecule, up to r²SCAN+rVV10, in VASP (116 atoms): 10,442 s on 32 vCPUs (AMD EPYC).", "single points on a molecule, up to PBE0, in VASP (116 atoms): 23,572 s on 32 vCPUs (AMD EPYC)."]}